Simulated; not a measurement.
{"material": "I4/mmm NbPd₃(001) on P6/mmm NbAu₂(11-20)", "family": "joints between two conductors", "design": {"substrate": "NbAu2", "film": "NbPd3", "fit": 1}, "method": "One abrupt interface between two stoichiometric slabs in vacuum, at 0 K, with the film strained to the substrate. Indices are on the axes of each space group's standard setting. Each crystal was relaxed beforehand in r²SCAN+rVV10 in VASP. The learned potential PET-MAD ranked its faces and endings, and with D3 chose the arrangement, and but for magnetic metals and some other magnets set the film's thinning and inner displacements and each slab's far face, which DFT holds as they are. r²SCAN+rVV10 in our DFT code (PAW, 480 eV, dipole correction) relaxed up to 6 Å on each side of the interface, and the same atoms of each slab alone, for up to three pairs of endings. The values are those of the pair with the highest work of separation less the cost of its two cuts, which is the potential's less what the bare slabs gain in DFT.", "check_against_measurements": {"summary": "The works were compared with published values for 30 pairs. The 6 pairs of solid elements, whose values rest on estimated surface energies, were 0.27 J/m² off (root mean square), but the 24 of a metal on a carbide, nitride or boride, mostly measured as liquid drops and then raised by 28% (the median by which the solid metals' calculated surface energies exceed their liquids' measured surface tensions), were 1.3 J/m² too high on average, and their differences hardly beat predicting none (1.15 against 1.26 J/m²). The work functions of 41 faces, nearly all of elements, were 0.31 eV off, and 0.11 eV too low on average. Works between other compounds, and the distance, are unchecked. About a fifth of the library was added after this comparison: most of its magnets, ordered alloys and semimetals, every crystal of over 24 atoms, and those with Pr, Nd or a noble gas.", "properties": {"work of separation": {"bar": "missed, with an error in a change of 1.18 J/m², against a bar of 0.45 and 1.44 for predicting no change", "least_change_taken_as_resolved": "1.45 J/m²"}, "contact potential": {"bar": "missed, with an error in a change of 0.41 eV, against a bar of 0.30 and 0.82 for predicting no change", "least_change_taken_as_resolved": "0.45 eV"}}}, "warnings": ["Nothing tests how far the two crystals would react in time, or whether this interface could be grown. Other faces, endings or oxygen contents can give very different values."], "substrate": {"formula": "NbAu2", "space_group": "P6/mmm", "lattice_lengths_A": [4.65, 4.65, 2.733], "face": "(11-20)", "cells_in_the_ending": 1, "outer_planes_before_relaxing": "NbAu₂, NbAu₂ at 2.3 Å", "on_the_relaxed_bare_face": "each element's outermost atom lies at a depth of 0.0 Å for Au and 0.3 Å for Nb", "bare_work_function_eV": 5.13}, "film": {"formula": "NbPd3", "space_group": "I4/mmm", "lattice_lengths_A": [3.896, 3.896, 7.995], "face": "(001)", "cells_in_the_ending": 1, "outer_planes_before_relaxing": "NbPd, Pd₂ at 2.0 Å", "on_the_relaxed_bare_face": "each element's outermost atom lies at a depth of 0.0 Å for Pd and 0.0 Å for Nb", "note": "The lattice lengths are the unstrained crystal's, and the bare levels the strained film's.", "bare_work_function_eV": 4.79}, "fit": "3 cells of NbPd₃(001) on 2 of NbAu₂(11-20), with [110] along [0001], in 44.0 Å² and 66 atoms; the film is strained by −0.8% and −2.5% in the plane and +1.8% along its normal", "values": {"work_of_separation_J_per_m2": 4.52, "shortest_distance_across_A": 2.71, "contact_potential_eV": -0.34}, "standard_errors": {}, "definitions": {"work_of_separation_J_per_m2": "The energy to part the interface into two relaxed slabs, with the film still strained.", "shortest_distance_across_A": "The shortest distance between an atom of the substrate and one of the film.", "contact_potential_eV": "The film's work function less the substrate's, on the bare faces that join."}, "search": ["the learned potential PET-MAD, with D3's dispersion, relaxed 32 placings of 2 pairs of endings, and has a work of separation of 4.66 J/m² for this one", "NbAu₂ ends, before relaxing and in one cell of its face, in NbAu₂, NbAu₂ at 2.3 Å", "NbPd₃ ends, before relaxing and in one cell of its face, in NbPd, Pd₂ at 2.0 Å"], "other_endings": ["in the same DFT with NbPd₃ ending in Pd₂, NbPd at 2.0 Å, which ranks 0.68 J/m² behind: contact potential −0.73 eV and work of separation 3.85 J/m², with a bare work function of 4.40 eV for NbPd₃ and Pd–Nb nearest across (its joined cell's furthest atom, of Nb, moved 0.14 Å)"], "bonding": "shortest distance across 2.71 Å (Pd–Nb, the film's atom first); contacts within 1.17 times their covalent radii and 0.7 Å of both atoms' shortest: Pd–Nb 9.1 per nm² at 2.71–3.34 Å, Pd–Au 18.2 per nm² at 2.72–2.96 Å, Nb–Au 18.2 per nm² at 2.83–3.17 Å, Nb–Nb 4.5 per nm² at 2.84 Å", "structure": {"cell_A": [[-5.467, 0.0, 0.0], [-2.734, -8.055, 0.0], [0.0, 0.0, 35.84]], "symbols": "Nb Au Au Nb Au Au Nb Au Au Nb Au Au Nb Au Au Nb Au Au Nb Au Au Nb Au Au Nb Au Au Nb Au Au Pd Pd Nb Pd Pd Pd Nb Pd Pd Pd Nb Pd Pd Pd Nb Pd Pd Pd Nb Pd Pd Pd Nb Pd Pd Pd Nb Pd Pd Pd Nb Pd Pd Pd Nb Pd", "substrate_atoms": 30, "positions_from_the_learned_potential_A": [[-8.2, -8.05, 7.41], [-4.1, -2.59, 7.08], [-4.1, -5.47, 7.08], [-5.47, -4.03, 9.44], [-4.1, -6.7, 9.55], [-4.1, -1.36, 9.55], [-5.47, -0.0, 11.85], [-4.1, -2.68, 11.85], [-4.1, -5.37, 11.85], [-5.41, -4.03, 14.23], [-4.18, -6.69, 14.16], [-4.18, -1.37, 14.16], [-5.67, -8.03, 16.39], [-3.94, -2.64, 16.55], [-3.95, -5.41, 16.55], [-5.47, -8.05, 7.41], [-1.37, -2.59, 7.08], [-6.83, -5.47, 7.08], [-2.74, -4.03, 9.44], [-6.83, -6.7, 9.55], [-1.37, -1.36, 9.55], [-2.73, -0.0, 11.85], [-1.37, -2.68, 11.85], [-6.83, -5.37, 11.85], [-2.69, -4.03, 14.16], [-6.91, -6.72, 14.14], [-1.44, -1.34, 14.15], [-0.2, -0.02, 16.39], [-1.22, -2.68, 16.5], [-6.69, -5.38, 16.5], [-6.37, -2.69, 28.76], [-0.9, -0.0, 28.76], [-5.0, -1.35, 26.87], [-2.27, -1.35, 26.86], [-0.9, -0.0, 24.82], [-6.37, -2.69, 24.82], [-2.26, -1.35, 22.81], [-5.0, -1.36, 22.8], [-0.92, -2.69, 20.75], [-3.6, -8.05, 20.79], [-4.94, -1.3, 18.81], [-2.19, -1.35, 18.64], [-3.64, -5.37, 28.76], [-3.64, -2.69, 28.76], [-2.27, -4.03, 26.87], [-5.0, -4.03, 26.86], [-3.64, -2.69, 24.82], [-3.64, -5.37, 24.82], [-5.02, -4.03, 22.81], [-2.29, -4.03, 22.78], [-3.64, -5.37, 20.76], [-3.65, -2.69, 20.76], [-2.4, -4.03, 18.76], [-5.16, -4.03, 18.65], [-3.64, -0.0, 28.76], [-6.37, -5.37, 28.76], [-5.0, -6.72, 26.87], [-7.74, -6.71, 26.86], [-6.37, -5.37, 24.82], [-3.64, -0.0, 24.82], [-7.72, -6.71, 22.81], [-5.0, -6.7, 22.8], [-3.6, -0.01, 20.79], [-6.39, -5.37, 20.75], [-4.93, -6.76, 18.81], [-7.65, -6.71, 18.64]], "relaxed_positions_A": [[-8.2, -8.05, 7.41], [-4.1, -2.59, 7.08], [-4.1, -5.47, 7.08], [-5.47, -4.03, 9.44], [-4.1, -6.7, 9.55], [-4.1, -1.36, 9.55], [-5.47, 0.0, 11.85], [-4.1, -2.68, 11.85], [-4.1, -5.37, 11.85], [-5.41, -4.03, 14.2], [-4.15, -6.69, 14.18], [-4.12, -1.37, 14.17], [-5.62, -8.03, 16.4], [-3.92, -2.65, 16.58], [-3.92, -5.41, 16.59], [-5.47, -8.05, 7.41], [-1.37, -2.59, 7.08], [-6.83, -5.47, 7.08], [-2.74, -4.03, 9.44], [-6.83, -6.7, 9.55], [-1.37, -1.36, 9.55], [-2.73, 0.0, 11.85], [-1.37, -2.68, 11.85], [-6.83, -5.37, 11.85], [-2.66, -4.03, 14.15], [-6.89, -6.7, 14.16], [-1.39, -1.35, 14.15], [-0.15, -0.02, 16.4], [-1.19, -2.68, 16.51], [-6.66, -5.38, 16.52], [-6.4, -2.68, 28.79], [-0.93, 0.0, 28.79], [-5.03, -1.34, 26.9], [-2.3, -1.34, 26.89], [-0.94, 0.0, 24.85], [-6.4, -2.68, 24.85], [-2.29, -1.34, 22.84], [-5.03, -1.35, 22.83], [-0.95, -2.69, 20.78], [-3.64, -8.05, 20.79], [-4.99, -1.33, 18.85], [-2.24, -1.35, 18.64], [-3.67, -5.37, 28.79], [-3.67, -2.68, 28.79], [-2.3, -4.03, 26.9], [-5.04, -4.03, 26.89], [-3.67, -2.68, 24.85], [-3.67, -5.37, 24.85], [-5.05, -4.03, 22.84], [-2.31, -4.03, 22.84], [-3.68, -5.36, 20.79], [-3.68, -2.7, 20.79], [-2.42, -4.02, 18.8], [-5.18, -4.03, 18.64], [-3.67, 0.0, 28.79], [-6.4, -5.37, 28.79], [-5.03, -6.71, 26.9], [-7.77, -6.71, 26.89], [-6.4, -5.37, 24.85], [-3.67, 0.0, 24.85], [-7.76, -6.71, 22.83], [-5.03, -6.7, 22.83], [-3.64, 0.0, 20.8], [-6.42, -5.36, 20.78], [-5.0, -6.72, 18.85], [-7.71, -6.7, 18.65]], "largest_force_eV_per_A": 0.077}, "run_times": ["structure search with the learned potential PET-MAD and D3 (66 atoms): 114 s on 16 vCPUs (AMD EPYC).", "r²SCAN+rVV10 relaxation of a slab in our DFT code, 5 runs (30 to 66 atoms): 40 to 193 s each on 16 vCPUs (Intel Xeon).", "r²SCAN+rVV10 single point of a slab in our DFT code, 5 runs (30 to 66 atoms): 24 to 185 s each on 16 vCPUs (Intel Xeon)."]}